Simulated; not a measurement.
{"formula": "LiPaBr4", "space_group": "C2/m", "property": "relaxed structure and formation energy", "method": {"name": "r²SCAN+rVV10", "program": "dft", "known_error": "On compounds of Pa to Cm in our tests, with or without rVV10, it missed over 50 measured formation enthalpies by 0.07 to 0.08 eV per atom and 147 volumes by 2.2% on average. Its competing phases and elements may have used any of our builds. Put on one zero, their energies agreed within 0.13 meV per atom in nine of ten, but about one magnetic run in fifty ended in another state."}, "notes": ["The values with spin–orbit coupling rest on a further run, with no atom moved and the spins started along c. All the others leave it out. With Pa to Cm we haven't tested the coupling's effect on the formation energy against measurement, and it can differ much between functionals and between programs.", "The hull is built from a list of measured and predicted phases of these elements, in the same method. Most of those were relaxed by a learned potential and then loosely by DFT, which in a few left the potential's cell as it was.", "In our tests the cohesive energies of Th to Cm missed by up to 1 eV per atom.", "A label such as Br1 counts that element's sites, in the structure's order.", "The formation energy is relative to bcc Li, tetragonal Pa and solid Br₂.", "Few compounds of Pa have been made, so a missing competing phase is likelier than usual.", "A partly filled 5f shell has several states in r²SCAN, and a calculation can end in one that is up to 0.1 eV per atom above the lowest, with another gap and another ranking of the magnetic orders.", "The moments on protactinium are the spins alone, without the orbital moment, which opposes the spin and is usually as large or larger. The real moments on protactinium, and their order, may be quite different, or they may vanish.", "Protactinium has no stable isotope, so this crystal is radioactive.", "With spin–orbit coupling a gap in r²SCAN+rVV10 is usually too narrow, so it needn't be nearer the real one than the gap without.", "r²SCAN+rVV10 can choose the wrong magnetic order, or give one to a crystal that really has none."], "caution": "Some of these results are doubtful; see the notes after them.", "values": {"formation_energy_eV_per_atom": -1.608, "energy_above_hull_meV_per_atom": 62, "cohesive_energy_eV_per_atom": 4.01, "band_gap_eV": 0.56, "gap_is_direct": true, "least_direct_gap_eV": 0.56, "density_g_per_cm3": 5.2, "volume_Å3_per_atom": 29.65, "magnetic_order": "ferromagnetic", "kind_of_order_is_decided_in_this_method": false, "net_moment_μB_per_formula_unit": 2.0, "formation_energy_with_spin_orbit_eV_per_atom": -1.594, "band_gap_with_spin_orbit_eV": 0.38, "dimensions_of_bonding": 2, "is_polar": false, "nearest_neighbours_Å": {"Li–Br": 2.71, "Pa–Br": 2.85}, "neighbours": {"Li": "6 Br (4 at 2.71 and 2 at 2.84 Å) [LiBr₆ octahedron]", "Pa": "6 Br (2 at 2.85 and 4 at 2.92 Å) and 2 Pa at 3.83 Å [PaBr₆ octahedron, angles 82 to 98°]", "Br1": "1 Li at 2.84 Å and 2 Pa at 2.92 Å", "Br2": "2 Li at 2.71 Å and 1 Pa at 2.85 Å"}, "shortest_distances_of_other_pairs_Å": {"Li–Li": 3.83}, "lowest_mixture_of_other_formulas": [{"formula": "PaBr3", "space_group": "Cmcm", "share_of_atoms": 0.667, "formation_energy_eV_per_atom": -1.637, "structure_is_by_analogy": true}, {"formula": "LiBr", "space_group": "Fm-3m", "share_of_atoms": 0.333, "formation_energy_eV_per_atom": -1.736, "structure_is_from": "the Materials Project"}], "energy_above_that_mixture_meV_per_atom": 62}, "structure": {"cell": {"a": 14.549, "b": 3.834, "c": 7.13, "beta": 116.54}, "sites": [["Li", "2a", 0, 0, 0], ["Pa", "2d", 0, 0.5, 0.5], ["Br", "4i", 0.1348, 0, 0.8089], ["Br", "4i", 0.3828, 0, 0.7302]], "relaxed_in": "r²SCAN+rVV10", "before_relaxation": {"source": "a calculated one from the Alexandria database", "space_group": "C2/m", "cell": {"a": 16.117, "b": 3.833, "c": 7.292, "beta": 115.05}, "sites": [["Li", "2a", 0, 0, 0], ["Pa", "2d", 0, 0.5, 0.5], ["Br", "4i", 0.1234, 0, 0.7917], ["Br", "4i", 0.3982, 0, 0.7399]]}}, "notes_on_the_results": {"notes": ["DFT reaches this structure both by itself and after a learned potential has taken the relaxation's first steps. No distortion of lower symmetry was looked for, except any that an order of spins or orbitals brings, so the crystal may be unstable against one.", "Through its 6 Br, Li shares edges with 2 Li and 4 Pa. Through its 6 Br, Pa shares edges with 4 Li and 2 Pa.", "The strongest bonds, judged by their lengths, form layers, and the shortest contact between those is Br–Br at 3.76 Å.", "Another structure of this formula, one built by analogy with a form of LiUBr₄, in space group P-31m, lies 15 meV per atom above the crystal.", "The magnetic order is undecided, since the lowest states are too close to rank with confidence.", "The gap depends on the order: in r²SCAN+rVV10 and on the same k-points, another state, with opposed spins and no net moment, has a gap that is 0.15 eV wider.", "The band gap is direct, at the zone-boundary point k = (0.5, 0.5, −0.5). Both edges of the gap belong to the majority spin. The valence bands are as high at the zone-boundary point k = (0.5, 0.5, 0), to within 0.01 eV. r²SCAN puts the filled 5f levels of protactinium too high and the empty ones too low, so the real gap may be much wider than r²SCAN's, as it was by 1.5 to 2 eV in our tests of three dioxides. Here k is in the reciprocal axes of the conventional cell.", "Spin–orbit coupling changes the gap by at most a third, and on average narrows the direct gaps by under a third of the least one, so the bands are taken not to be inverted by it."]}, "run_times": {"relaxation_and_ground_state": ["The learned potential PET-MAD, first guess at the structure, which DFT may not use (6 atoms): 12 s on 4 vCPUs (Intel Xeon).", "r²SCAN+rVV10 single point, 11 runs: from 5 s (6 atoms, 64 k-points, light settings) to 29 s (12 atoms, 40 k-points, spin-polarised, light settings) on 4 vCPUs (Intel Xeon), summing to 2.9 min.", "r²SCAN+rVV10 single point, 9 runs (spin-polarised): from 5 s (6 atoms, 288 k-points) to 42 s (24 atoms, 48 k-points, light settings) on 16 vCPUs, summing to 99 s.", "r²SCAN+rVV10 relaxation, 6 runs (spin-polarised): from 4 s (6 atoms, 48 k-points, 2 steps) to 17 s (6 atoms, 108 k-points, 8 steps) on 16 vCPUs, summing to 73 s.", "r²SCAN+rVV10 single point with band energies, 2 runs (6 atoms, 270 k-points, spin-polarised): 6 s (bands at 45 k-points) and 17 s (bands at 207 k-points) on 16 vCPUs.", "r²SCAN+rVV10 single point with band energies (6 atoms, 64 k-points, bands at 14 k-points, spin-polarised): 8 s on 4 vCPUs (Intel Xeon).", "r²SCAN+rVV10+SOC single point with band energies, 2 runs (6 atoms, 64 k-points): 14 s (bands at 14 k-points) and 18 s (with a search for the band edges over many further k-points) on 16 vCPUs (Intel Xeon).", "Together these used 73 vCPU-minutes."]}}